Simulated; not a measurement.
{"formula": "Hf5TaFe4", "space_group": "P4/mmm", "property": "plasma frequency and Fermi velocity", "method": {"name": "r²SCAN", "program": "The DFT code and BoltzTraP2 26.3.1", "known_error": "In our tests on 28 metals, its plasma frequencies missed the measured ones by 13% in the median and were mostly too high, most of all in the magnets Fe and FeSn, at 1.7 and 2.6 times the measured."}, "notes": ["BoltzTraP2 interpolated the bands from 1155 irreducible k-points. The sums over the Fermi surface are at 300 K, without spin–orbit coupling. The plasma frequency is Drude's, unscreened. All electrons are taken to have one mean free path λ, which isn't calculated. Correlations that make electrons heavier are left out.", "These are the figures of the magnetic order that is given, and can change much with that order.", "The remaining notes are on the crystal's structure and ground state.", "r²SCAN puts the magnetic metals Cr, Fe and Co too low in energy beside many of their compounds, so one that has been made can seem unstable, most of all where that element is among its competing phases.", "r²SCAN can give a metal moments that are too large, or that the real one lacks, and can choose the wrong order."], "structure": {"cell": {"a": 3.156, "c": 16.457}, "sites": [["Hf", "1a", 0, 0, 0], ["Hf", "2g", 0, 0, 0.1886], ["Hf", "2g", 0, 0, 0.3771], ["Ta", "1d", 0.5, 0.5, 0.5], ["Fe", "2h", 0.5, 0.5, 0.0948], ["Fe", "2h", 0.5, 0.5, 0.2847]], "relaxed_in": "r²SCAN", "starting_structure": "a calculated one from the Alexandria database"}, "values": {"plasma_frequency_eV": 3.55, "rms_fermi_velocity_1e5_m_per_s": 3.97, "resistivity_times_mean_free_path_1e-16_ohm_m2": 16.5, "lowest_plasma_frequency_eV": 1.51, "highest_plasma_frequency_eV": 4.21, "resistivity_times_mean_free_path_along_best_axis_1e-16_ohm_m2": 11.8, "resistivity_times_mean_free_path_along_worst_axis_1e-16_ohm_m2": 81.8}, "ground_state": {"method": "r²SCAN", "program": "dft", "energy_above_hull_meV_per_atom": 84, "magnetic_order": "antiferromagnetic"}, "notes_on_the_results": {"notes": ["The plasma frequency is 4.21 eV in the ab plane and 1.51 along c, with a root mean square of 3.55. On their own k-mesh, these sums have 0.50 states per eV and atom at the Fermi level.", "The resistivity times λ is 11.8 × 10⁻¹⁶ Ω m² in the ab plane and 81.8 along c, with a harmonic mean of 16.5."]}, "run_times": {"this_property": ["r²SCAN single point with band energies, 13 runs (20 atoms, 256 k-points, spin-polarised): from 60 s (bands at 42 k-points) to 4.7 min (bands at 320 k-points) on 16 vCPUs, summing to 25 min.", "BoltzTraP2, band interpolation and Boltzmann transport, 5 runs (20 atoms, 44 bands): from 4 s (42 irreducible k-points) to 20 s (1,155 irreducible k-points) on 4 vCPUs (AMD EPYC), summing to 47 s.", "Together these used 6.8 vCPU-hours."]}}